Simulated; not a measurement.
{"formula": "Ca2BiAs", "space_group": "P4/mmm", "property": "optical response and colour of a metal", "method": {"name": "r²SCAN+rVV10", "program": "dft", "known_error": "In our tests on 21 metals, its reflectance near 633 nm missed the measured one by 4 percentage points in the median, but by 19 to 28 in copper, TiN and AuAl₂, and in an earlier test by 38 in VN."}, "notes": ["The spectrum is that of independent particles, without local fields or spin–orbit coupling. The free electrons' damping isn't calculated, but taken as 0.1 eV. The transitions between bands are smeared by 0.1 eV, and their lifetimes, which would smooth peaks and dips, are left out.", "The lowest plasmon is taken as the first energy at which ε₁ rises through zero with an ε₂ under 2, or under 5 if that zero is sharp. The strongest peak of energy loss can lie far higher. Over 8 eV ε₁ often grazes zero, so the plasmon can be many eV wide, and another zero could have counted. Its energy hasn't been tested against measurement."], "structure": {"cell": {"a": 3.57, "c": 8.362}, "sites": [["Ca", "2g", 0, 0, 0.2896], ["Bi", "1c", 0.5, 0.5, 0], ["As", "1d", 0.5, 0.5, 0.5]], "relaxed_in": "r²SCAN+rVV10", "starting_structure": "a calculated one from the Alexandria database"}, "values": {"unscreened_plasma_energy_of_free_electrons_eV": 6.2, "least_unscreened_plasma_energy_over_polarisations_eV": 2.22, "polarisation_of_plasmon_and_onset": "across c", "lowest_plasmon_eV": 14.19, "interband_onset_eV": null, "reflectance_percent": {"450 nm": 31, "550 nm": 63, "633 nm": 70, "650 nm": 70}, "permittivity_at_633_nm": {"ε1": -1.0, "ε2": 1.8}, "interband_ε2": {"0.5 eV": 4.2, "0.75 eV": 1.7, "1 eV": 2.0, "1.25 eV": 3.1, "1.5 eV": 1.4, "2 eV": 1.5, "3 eV": 7.3, "5 eV": 8.3}, "plasmonic_quality_−ε1/ε2_at_633_nm": 0.55, "colour_CIELAB": {"L*": 83, "a*": -2, "b*": 31, "C*": 31}, "sunlight_absorbed_by_an_opaque_piece_percent": 37, "daylight_through_a_10_nm_film_percent": 55, "width_of_hyperbolic_range_eV": 1.78, "absorption_of_a_small_sphere_in_water_um2_per_um3": {"400 to 700 nm": 36, "700 to 1350 nm": 1.4}, "mean_interband_ε2_from_800_to_2500_nm": 2.3}, "ground_state": {"method": "r²SCAN+rVV10", "program": "dft", "energy_above_hull_meV_per_atom": 123, "magnetic_order": "none"}, "notes_on_the_results": {"notes": ["A reflectance is a flat surface's at normal incidence, and the colour is that of its mirror reflection in daylight. They and ε are means over polarisations. The film is free-standing, and the sunlight is AM1.5G. The sphere is far smaller than the wavelength, and a value for a range is a mean over photon energy.", "The crystal is so anisotropic that the film is calculated from the whole tensor of ε, and not from its mean. The film's value is the daylight that passes through flat grains which are much wider than the wavelength, averaged over all their orientations, for unpolarised light that falls face on. A single crystal 10 nm thick would pass 45 to 73%, depending on its orientation. A film whose grains are far smaller than its thickness would pass 50%, by Bruggeman's effective medium. We haven't tested either model of the grains against a measured film, and grains of a size between them can give a value outside both.", "The free electrons' plasma energy is 6.20 eV (7.4 across c and 2.2 along c). The plasmon is given for light polarised across c, where the crystal conducts best. That polarisation's ε₁ first rises through zero at 2.81 eV, but with an ε₂ of 2.9 that is too damped to count as a plasmon. With such a loss a zero counts only if its width is under a fifth of its energy, and this one's width is 1.08 eV. The lowest zero that is sharp, or has little loss, is the plasmon at 14.19 eV. By axis, the lowest plasmons are: none under 8 eV (a zero at 2.81 eV is too damped) across c and 0.66 eV along c.", "Up to 8 eV, the mean ε₂ of the transitions between bands has local peaks of 3.3 at 1.2 eV and 11 at 4.3 eV. For light polarised across c, the ε₂ of the transitions between bands is already over 1 at 0.3 eV, the lowest energy that is looked at, so no onset is given. A clear window, in which it stays under 1 just above the plasmon, is looked for only where the plasmon lies under 5 eV.", "At 633 nm, by axis, ε is −9.0 + 2.1i across c and 15 + 1.4i along c. Depending on the polarisation, it reflects 87% across c and 35% along c, a contrast of 53 points by the unrounded values.", "Between 0.5 and 5 eV, a small sphere of it in water absorbs with its most prominent peak at 2.37 eV, where its cross-section for each volume is 86 μm² per μm³ and ε is −3.5 + 2.0i for the polarisation that absorbs most. The sphere's plasmon needs ε₁ near −3.5 and a small ε₂.", "From 0.71 eV to 2.49 eV the crystal is hyperbolic: ε₁ is negative for one polarisation and positive for another, and in both larger in size than ε₂. The loss matters least at 1.60 eV, where ε is −18 + 2.6i across c and 11 + 1.0i along c. Its lower end is set by the positive ε₁, and just beyond it ε is 1.3 + 1.6i along c. Its upper end is set by the negative ε₁, and just beyond it ε is −2.1 + 2.2i across c."]}, "run_times": {"this_property": ["r²SCAN+rVV10 single point with independent-particle optics (4 atoms, 576 k-points, 66 bands, k·p interpolation between the k-points): 32 s on 4 vCPUs (AMD EPYC)."]}}